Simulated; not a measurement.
{"film": "amorphous In–Sn oxide (In:Sn = 9:1)", "atoms_in_a_cell": {"In": 54, "Sn": 6, "O": 93}, "method": "Plane-wave PAW calculations in our DFT code, on periodic amorphous cells of 52 to 72 metal atoms, which a learned potential quenched and r²SCAN relaxed. The other methods are single points there, and the nuclei are at rest. DD-PBE0 has 1/ε∞ of exact exchange, and HISS is a double range-separated hybrid. DD-RSH-CAM has Thomas and Fermi's range here, counting any filled outer d shells, which isn't fitted to ε(q) as the published method's is. In the gaps that share is 0.242 and that range 1.28 Å⁻¹, while for ε∞ DD-PBE0's share is 1.11 over r²SCAN's ε∞ of the cell. The structures are from the one k-point (¼, ¼, ¼), and the levels and masses from a 2×2×2 mesh that includes Γ. Permittivities are by perturbation theory, with the field on a shifted 2×2×2 mesh in r²SCAN, and at that one k-point in DD-PBE0, which lowered a hybrid's ε∞ by 1% in a cell of InGaZnO₄. The middle of the smooth cutoff is at 540 eV, or 510 in the hybrids and 570 in TASK, and the ageing's trials were at 330.", "film's_making": "The film is modelled by 6 cubic and periodic cells of 153 atoms, with no surface and no hydrogen of their own. They're fully oxidised (In at +3, Sn at +4), so no cation dopes them, and they have no carriers. A learned potential cooled each from a melt, at 30 K/ps from 1,900 to 700 K, at no pressure. Its cations began mixed at random, and cells so small can't show whether they would separate. 6 more of this film's cells were dropped for beginning to crystallise. r²SCAN relaxed the cells to zero pressure, though a cube keeps a shear stress, mostly of 1 to 2 GPa, and aged them: it put a vacancy (neutral, and +2) or a proton at each O, or a hydride beside each metal atom, relaxed, undid that and relaxed again, and kept forms that were over 0.04 eV lower with no O–O or metal–metal bond. A wider search can still find lower ones. A sputtered or ALD film isn't made so, and its structure may differ.", "definitions": "The gap is from the highest filled level to the lowest empty one. The former is a localised tail state, so it isn't a Tauc gap. An edge's zero is the electrostatic potential within 0.5 Å of the O nuclei, less the free atom's, as a mean. It depends on the PAW datasets, so only changes between films in one method mean anything. Those aren't band offsets, since the zero moves with O's neighbours, as a core level does. The mass is the mean of three at the conduction band's minimum, with no carriers. The ions' part is harmonic and at fixed strain, and one soft mode can raise it greatly, so a film's is its cells' median. A metal atom is bonded to each O within 2.65 Å for In and 2.6 Å for Sn. The number of atoms that a state is spread over is the inverse of the sum of their shares' squares. Bragg strength is the mean of the three largest |⟨exp(ik·r)⟩|², and crystal-like atoms are counted by Steinhardt's q₆, each for the more ordered of the cations and the anions. A cell that passed 0.35 or 25% was dropped.", "known_errors": "The following tests are of the same methods in amorphous In–Ga–Zn oxides, and not in this film. In one cell of InGaZnO₄, Γ alone gave gaps within 0.05 eV (1.1%) of this mesh's in r²SCAN, TASK, HSE06, PBE0, DD-RSH-CAM and G₀W₀, and finer meshes raised r²SCAN's ε∞ by 0.4%. G₀W₀'s gap there, at Γ, was 21% wider from HSE06 than from r²SCAN. Before any ageing, eight cells of InGaZnO₄ that were three times as large had mean gaps at Γ 11 ± 4% narrower in r²SCAN and 7 ± 2% in HSE06 than eight of 168 atoms (with standard errors). So the gap isn't converged in size, probably since a larger cell holds a deeper tail state. In r²SCAN those cells were 1.3 ± 0.8% denser, and their mean bonds 0.1 to 0.2% longer. For ten cells drawn at random across the films, r²SCAN in VASP (at 600 eV, with its own PAW datasets) gave gaps at Γ 1.2 to 2.7% narrower than our DFT code's, and pressures of 0.8 to 1.1 GPa, which our DFT code's stiffnesses turn into 0.8 to 1.2% more volume. With harder datasets, at 750 eV and Γ alone, one of them had −0.6 GPa.", "lab_check": "Measured amorphous oxides with Sn, Si or Mg were compared with the nearest of our films, or with a mean of two. Films with W, Al, Hf or any other added cation weren't checked, nor were any masses, edges or permittivities. Four densities, of In–Si and In–Sn oxides, were 7.2% off in r²SCAN (root mean square), and their changes by 60% of the measured ones, which misses our bars of 5 and 50%. In–Si's three were 5 to 9% too high and In–Sn's 4% too low, but they were measured in different ways. With no bar set, ours were 16 and 21% denser than an ALD Sn–Zn oxide and SnO₂ from solution. The peaks of nine In–O, Sn–O and Zn–O bond lengths were 0.8% off (root mean square), within our bar of 2%. Against six measured gaps of oxides with Sn or Mg, HSE06's were 17 to 45% too narrow (31% on average), which misses our bar of 15%, r²SCAN's 63% and TASK's 36%, while DD-RSH-CAM's were on average 18% too wide. HISS's and DD-PBE0's were 12 and 15% off, either way (root mean squares). No method gave the changes from film to film better than guessing none, though the papers' ways of reading a gap differ by about as much as their films do. A measured gap is an extrapolated onset, which leaves out the tail states that set these.", "cell": 5, "structure_in_r²SCAN": {"cube's_side_Å": 12.5471, "positions_Å": ["In 7.794 4.677 11.514", "In 10.297 4.344 3.878", "In 1.300 5.969 1.594", "In 2.168 5.527 7.824", "In 5.595 12.475 7.447", "In 4.915 7.497 5.998", "In 5.032 11.287 1.301", "In 5.892 11.652 10.656", "In 10.435 2.545 10.212", "In 11.721 11.849 8.527", "In 3.780 1.641 0.590", "In 1.179 3.597 11.819", "In 3.732 10.571 5.588", "In 4.908 4.655 0.193", "In 4.627 3.705 6.515", "In 4.547 7.841 2.557", "In 11.973 1.868 1.793", "In 8.780 6.095 8.232", "In 11.088 8.021 2.553", "In 8.544 12.453 9.017", "In 0.955 0.251 11.843", "In 5.452 5.703 9.244", "In 4.161 8.820 8.922", "In 4.599 1.171 4.264", "In 10.342 8.899 8.144", "In 0.074 9.302 10.603", "In 10.626 3.691 7.035", "In 0.204 10.212 4.737", "In 7.132 9.118 7.996", "In 7.230 1.538 11.859", "In 1.138 3.654 4.830", "In 2.446 0.966 6.595", "In 3.350 9.890 11.774", "In 11.462 6.845 5.725", "In 7.974 1.647 5.451", "In 6.047 8.030 11.732", "In 1.859 7.246 4.514", "In 8.578 7.929 5.101", "In 8.053 6.382 2.101", "In 7.930 9.493 1.473", "In 2.381 11.652 9.251", "In 11.597 1.117 4.884", "In 6.838 3.195 2.486", "In 0.614 2.321 8.577", "In 6.765 10.509 4.470", "In 6.974 2.776 8.616", "In 2.341 6.806 10.910", "In 9.943 11.714 11.815", "In 3.935 2.241 9.869", "In 9.744 10.882 5.651", "In 3.800 4.545 3.352", "In 8.210 0.227 2.572", "In 1.337 8.501 7.626", "In 2.063 0.000 2.799", "Sn 11.151 11.486 2.171", "Sn 7.208 4.904 5.395", "Sn 10.819 5.009 0.253", "Sn 11.825 5.838 9.406", "Sn 9.577 8.105 11.363", "Sn 1.562 9.516 1.490", "O 12.219 9.648 8.423", "O 11.615 0.089 0.442", "O 7.904 9.908 6.160", "O 3.993 8.040 11.076", "O 4.078 5.882 1.730", "O 1.907 9.468 5.806", "O 6.635 1.457 3.749", "O 3.315 7.412 7.495", "O 0.444 11.378 10.387", "O 9.985 2.207 5.641", "O 3.377 5.511 9.585", "O 6.002 7.853 9.358", "O 8.354 1.982 9.911", "O 2.625 2.390 8.249", "O 0.161 2.106 10.738", "O 9.298 6.149 11.809", "O 7.548 0.850 7.402", "O 7.249 6.489 4.127", "O 2.763 0.600 10.736", "O 8.428 12.196 4.644", "O 5.533 4.067 4.408", "O 4.058 0.290 2.308", "O 0.383 4.447 8.339", "O 10.266 0.748 2.796", "O 0.656 2.019 6.044", "O 5.354 0.396 12.389", "O 8.146 9.211 3.549", "O 7.455 4.904 9.326", "O 0.061 0.173 3.139", "O 0.932 6.828 6.391", "O 0.969 0.185 8.073", "O 10.436 0.217 10.075", "O 5.664 5.656 6.730", "O 9.831 11.078 7.928", "O 8.841 8.120 9.344", "O 5.541 10.156 12.149", "O 1.017 6.945 9.262", "O 3.748 9.528 1.454", "O 10.103 6.703 4.069", "O 7.830 1.760 1.249", "O 1.648 10.514 3.218", "O 6.200 3.262 11.449", "O 4.522 1.636 6.334", "O 3.349 3.163 11.710", "O 1.642 5.247 3.516", "O 7.708 7.373 6.928", "O 1.491 8.621 12.066", "O 2.138 9.460 9.290", "O 10.898 6.809 7.822", "O 7.929 12.181 11.197", "O 2.116 5.396 12.378", "O 12.493 8.098 4.182", "O 2.729 4.494 6.114", "O 2.943 2.650 3.920", "O 2.022 7.768 2.372", "O 9.655 3.505 11.901", "O 7.897 9.014 11.878", "O 11.704 4.714 5.497", "O 5.917 5.951 11.400", "O 11.122 2.043 8.266", "O 11.945 2.908 3.610", "O 4.162 10.723 9.995", "O 8.267 3.724 4.025", "O 9.030 5.054 6.375", "O 5.120 9.345 7.062", "O 4.777 3.145 1.710", "O 9.402 7.939 1.314", "O 3.876 6.741 4.343", "O 12.072 9.739 1.468", "O 12.332 3.695 0.890", "O 11.339 7.543 10.511", "O 4.967 9.197 4.324", "O 10.601 9.859 11.232", "O 2.075 11.212 0.381", "O 6.942 3.222 6.533", "O 11.715 11.757 5.891", "O 10.416 8.793 6.051", "O 3.540 11.789 7.446", "O 7.018 4.833 1.132", "O 6.406 7.864 1.427", "O 5.458 11.854 5.363", "O 11.906 6.534 1.209", "O 5.572 0.948 9.409", "O 5.071 3.626 8.645", "O 10.827 10.307 3.755", "O 9.718 4.925 1.945", "O 10.218 4.558 9.020", "O 6.777 11.167 2.345", "O 6.838 11.070 8.792", "O 1.634 1.424 1.024", "O 2.798 12.426 4.801", "O 9.321 11.197 1.242", "O 12.112 4.928 11.164"], "greatest_shear_stress_from_being_held_cubic_GPa": 1.4}, "network_in_r²SCAN": {"percent_of_atoms_by_their_number_of_bonds": {"In": {"4": 2, "5": 26, "6": 72}, "Sn": {"6": 100}, "O": {"3": 30, "4": 70}}, "bonds'_quartiles_Å": {"In–O": [2.125, 2.176, 2.242], "Sn–O": [2.037, 2.088, 2.111]}, "percent_of_linked_polyhedra_that_share": {"a corner": 70, "an edge": 28, "a face": 2}, "radius_of_a_cell's_widest_void_to_the_nuclei_Å": 2.4, "Bragg_strength": 0.23, "percent_of_crystal-like_atoms": 1, "mean_Bader_charges_e": {"In": 1.94, "Sn": 2.54, "O": -1.29}}, "edge_states_in_HSE06": {"highest_filled": {"atoms_that_it_is_spread_over": 10, "percent_on": {"In": 6, "Sn": 0, "O": 93}}, "lowest_empty": {"atoms_that_it_is_spread_over": 144, "percent_on": {"In": 43, "Sn": 4, "O": 53}}}, "warnings_on_these_values": ["permittivities: soft_polar_mode", "DD-PBE0's ε∞: coarse_field_mesh"], "values": {"gap, in eV": {"r²SCAN": 1.13, "TASK": 2.01, "HSE06": 2.03, "HISS": 2.96, "DD-PBE0": 2.64, "DD-RSH-CAM": 3.3}, "valence edge against a reference at the O atoms, in eV": {"r²SCAN": -10.53, "TASK": -11.08, "HSE06": -11.2, "HISS": -12.22, "DD-PBE0": -11.56, "DD-RSH-CAM": -12.24}, "conduction edge against a reference at the O atoms, in eV": {"r²SCAN": -9.4, "TASK": -9.06, "HSE06": -9.17, "HISS": -9.26, "DD-PBE0": -8.91, "DD-RSH-CAM": -8.94}, "electron's effective mass, in m₀": {"r²SCAN": 0.181, "TASK": 0.226, "HSE06": 0.202}, "optical permittivity ε∞": {"r²SCAN": 4.63, "DD-PBE0": 4.2}, "ions' part of the static permittivity": {"r²SCAN": 12.6}, "density, in g/cm³": {"r²SCAN": 7.06}, "mean In–O bond, in Å": {"r²SCAN": 2.197}, "mean Sn–O bond, in Å": {"r²SCAN": 2.091}, "mean number of bonds of In": {"r²SCAN": 5.7}, "mean number of bonds of Sn": {"r²SCAN": 6.0}, "mean number of bonds of O": {"r²SCAN": 3.7}}, "ageing_in_r²SCAN": {"trials": 1234, "distinct_lower_forms_found,_summed_over_their_rounds": 15, "lower_forms_taken": 5, "each_cell's_fall_in_energy_eV": [1.21], "like_trials_afterwards_at_random_sites": 24, "falls_of_over_0.04_eV_in_those": []}, "note_on_the_runs": "A run of the ageing, or of its test, holds up to about 50 relaxations, of which only the longest gives the steps and atoms below. A figure in a warning there is one run's.", "run_times": ["anneals by molecular dynamics, and relaxations with a learned potential, and not DFT, 7 runs (153 atoms): 123 to 293 s each on one shared H100.", "r²SCAN relaxation of the atoms and the volume, in our DFT code, 5 runs (153 atoms): 21 to 114 s each on 16 vCPUs (AMD EPYC, Intel Xeon).", "rough r²SCAN relaxations that age the cell, in our DFT code, 413 runs (152 to 154 atoms): 118 to 2,712 s each on 8 vCPUs (AMD EPYC, Intel Xeon).", "r²SCAN relaxations of the ageing's lower forms, in our DFT code, 4 runs (153 atoms): 43 to 402 s each on 16 vCPUs (AMD EPYC, Intel Xeon).", "permittivities by perturbation theory, in r²SCAN and then DD-PBE0, in our DFT code (153 atoms): 67 s on one H100.", "single points in r²SCAN, TASK, HSE06, HISS, DD-PBE0, DD-RSH-CAM, with the search for lower states, in our DFT code (153 atoms): 9,927 s on 32 vCPUs (Intel Xeon).", "effective masses by perturbation theory, in r²SCAN, TASK and HSE06, in our DFT code (153 atoms): 813 s on 32 vCPUs (Intel Xeon).", "r²SCAN relaxations that test the cell's ageing, in our DFT code (154 atoms): 1,053 s on 16 vCPUs (AMD EPYC)."]}